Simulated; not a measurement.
{"formula": "SrBi2Ta2O9", "space_group": "Aea2", "property": "surface energy and band edges", "of": {"face": "(1 2 0)", "terminations": ["O, with O (out of TaO) at 0.32 Å, Ta at 1.13 Å, O (out of BiO) at 1.42 Å and SrO at 1.98 Å beneath it as cut", "O, with Bi (out of BiO) at 0.10 Å, O at 0.55 Å, 2 O at 0.83 Å, Ta (out of TaO) at 1.26 Å and BiO at 1.63 Å beneath it as cut"]}, "method": {"name": "r²SCAN on a slab", "program": "dft"}, "notes": ["The cut isn't flat, but goes round some atoms.", "The slab's two sides differ, so its energy and stress are their means, and any pair of numbers is in the order of the terminations.", "The slab is bare and stoichiometric. A learned potential (PET-OMat) chose its cut.", "The values leave out spin–orbit coupling."], "caution": "Some of these results are doubtful; see the notes after them.", "structure": {"cell": {"a": 5.554, "b": 25.159, "c": 5.585}, "sites": [["Sr", "4a", 0, 0, 0], ["Bi", "8b", -0.0065, 0.2003, 0.1081], ["Ta", "8b", -0.0004, 0.0833, 0.5016], ["O", "4a", 0, 0, 0.4866], ["O", "8b", -0.0113, 0.158, 0.477], ["O", "8b", 0.2384, 0.076, 0.2304], ["O", "8b", 0.2405, 0.4256, 0.2508], ["O", "8b", 0.2545, 0.2499, 0.8035]], "relaxed_in": "r²SCAN", "starting_structure": "a calculated one from the Open Quantum Materials Database", "slab": {"atoms": 112, "thickness_A": 20.3, "surface_cell": {"a": 5.59, "b": 14.03, "gamma": 78.5}}}, "values": {"mean_surface_energy_J_per_m2": null, "ionisation_energy_eV": null, "electron_affinity_eV": null}, "ground_state": {"method": "r²SCAN", "program": "dft", "energy_above_hull_meV_per_atom": 5, "magnetic_order": "none"}, "notes_on_the_results": {"notes": ["As cut, the slab has an electric field inside, from a polar cut or from charge that passes between its sides, and it wasn't relaxed. Another termination of this face needn't have one. Such a field tilts a slab's levels, and makes its energy depend on its thickness. So its figures are unreliable, and none is given as a value.", "The cut breaks 7.8 Sr–O (2.66 to 2.78 Å), 6.5 Bi–O (2.17 to 2.56 Å) and 5.2 Ta–O (2.02 Å) bonds per nm², besides 1.3 Bi–O (2.97 Å) contacts, for the two new faces together.", "The remaining notes are on the crystal's structure and ground state.", "The crystal lies 5 meV per atom above another structure of this formula, a measured one (COD 1525918) in space group Cmc2_1.", "Without spin–orbit coupling, a wide gap in r²SCAN of an oxide of Bi is typically within about 10% of the measured edge of absorption."], "on_the_method": {"known_error": "None applies, since it gives no value."}}, "run_times": {"this_property": ["The learned potential PET-OMat, first guess at the structure, which DFT may not use (28 atoms): 14 s on 4 vCPUs (Intel Xeon).", "The learned potential PET-OMat, screening and relaxations of candidate slabs, 5 runs: from 3.9 min (at most 128 atoms, 1 face) to 18 min (at most 128 atoms, 13 faces) on 16 vCPUs (AMD EPYC), summing to 41 min.", "r²SCAN single point, 15 runs: from 16 s (28 atoms, 16 k-points, cell with vacuum) to 9.1 min (140 atoms, 35 k-points, cell with vacuum) on 16 vCPUs (AMD EPYC), summing to 28 min.", "r²SCAN single point, 9 runs: from 19 s (28 atoms, 9 k-points, cell with vacuum) to 53 s (28 atoms, 40 k-points) on 4 vCPUs (AMD EPYC), summing to 6.1 min.", "r²SCAN relaxation in a fixed cell, 8 runs (cell with vacuum): from 17 s (28 atoms, 9 k-points, 6 steps) to 59 s (84 atoms, 6 k-points, 8 steps) on 16 vCPUs (AMD EPYC), summing to 5.1 min.", "r²SCAN single point with band energies, 4 runs (cell with vacuum): from 64 s (56 atoms, 16 k-points, bands at 28 k-points) to 2.3 min (84 atoms, 8 k-points, bands at 22 k-points) on 16 vCPUs (AMD EPYC), summing to 6.7 min.", "r²SCAN single point with band energies, 2 runs (28 atoms, bands at 1 k-point): 23 s (32 k-points) and 23 s (20 k-points) on 4 vCPUs (AMD EPYC).", "HSE06 single point with band energies (28 atoms, 32 k-points, bands at 1 k-point): 43 s on 16 vCPUs (AMD EPYC).", "HSE06 single point, 4 runs (cell with vacuum): from 32 s (28 atoms, 9 k-points) to 76 s (56 atoms, 3 k-points) on 16 vCPUs (AMD EPYC), summing to 3.6 min.", "Together these used 23 vCPU-hours.", "These runs were for 6 cuts of its faces together."]}}